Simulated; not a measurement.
{"formula": "ZrN", "space_group": "Fm-3m", "property": "dilute substitutional solute", "of": {"solute": "As"}, "method": {"name": "r²SCAN supercell, relaxed in a fixed cell and corrected for its strain", "program": "dft", "known_error": "In pure non-magnetic metals, plain r²SCAN missed 22 measured heats of solution by 0.13 eV on average and up to 0.5, 32 changes of volume by 0.6 Å³ and up to 3.8, with transition metals' the worst, and 18 bindings with a vacancy by 0.07 eV and up to 0.2, and all three heats at saturation were 0.3 to 0.7 eV too high; no compound was checked."}, "notes": ["One atom of As took the place of one of N or Zr in a supercell of 54 atoms that repeats every 9.7 Å, and the atoms were relaxed in the fixed cell. Each of two unlike sites was calculated.", "No site between the atoms was calculated. Each relaxation kept its starting symmetry, so a lower form with less would have been missed. Zero-point motion and the entropy of vibrations are left out.", "In a compound the vacancy that binds most strongly may be a rare one, and the commonest may bind much less, or be repelled.", "The remaining notes are on the crystal's structure and ground state.", "A real form can lie above another if it is made at high pressure or temperature. DFT can also misrank two forms, as r²SCAN puts rutile above anatase, and hcp Co above bcc."], "caution": "Some of these results are doubtful; see the notes after them.", "values": {"replaces": "N", "heat_of_solution_from_its_element_eV": 1.36, "chemical_potential_of_the_replaced_atom_for_that_heat_from_its_element_eV": -3.43, "heat_of_solution_at_saturation_eV": 3.59, "change_of_volume_Å3_per_solute_atom": 15.9, "strongest_binding_with_a_neighbouring_vacancy_eV": 1.23, "that_vacancy_is_of": "Zr"}, "structure": {"cell": {"a": 4.586}, "sites": [["Zr", "4a", 0, 0, 0], ["N", "4b", 0.5, 0.5, 0.5]], "relaxed_in": "r²SCAN", "starting_structure": "a measured one from the Crystallography Open Database"}, "ground_state": {"method": "r²SCAN", "program": "dft", "energy_above_hull_meV_per_atom": 16, "magnetic_order": "none"}, "notes_on_the_results": {"notes": ["Its heat of solution on N is 1.36 eV, counted from black As (space group Cmce, not its usual form). That is for the growth of the host that favours the solute most, with a chemical potential, counted from the element at 0 K, of −3.43 eV for N, in equilibrium with solid Zr₈N₇ from OQMD. It would be 4.18 eV on Zr, in the growth that favours each. At saturation the heat on N is 3.59 eV, with chemical potentials, counted from the elements at 0 K, of −0.21 eV for As and −1.42 eV for N, in equilibrium with solid ZrAs from the Materials Project. The higher that is, the less dissolves.", "Relaxing moves the nearest atoms: 6 Zr by 0.19 Å outwards on average. By the cell's stress and the host's bulk modulus, each atom of As would swell the crystal by 15.9 Å³, or 132% of a mean atom's volume. For the fixed cell's strain, 0.21 eV has been taken off its energy there. For so large a misfit, larger cells changed the heats by up to 0.2 eV in our tests. No moment was put on the solute.", "Its binding energy with a vacancy of Zr at 2.29 Å is 1.23 eV, so they attract. There the As moves 0.56 Å towards the empty site, which is 24% of the way. With other neighbours it is 0.09 eV for N at 3.24 Å. Each is counted from the solute and the vacancy in cells of their own, with every cell corrected for its strain.", "The remaining notes are on the crystal's structure and ground state.", "The crystal lies 16 meV per atom above another structure of this formula, one from our own calculations in space group P6_3/mmc."]}, "run_times": {"this_property": ["Choice of a supercell: 4 s on 16 vCPUs (AMD EPYC).", "r²SCAN single point, 3 runs (2 atoms, 18×18×18 k-mesh): 5 s each on 4 vCPUs (AMD EPYC), summing to 15 s.", "r²SCAN single point, 12 runs: from 11 s (54 atoms, 3×3×3 k-mesh, spin-polarised) to 79 s (53 atoms, 6×6×6 k-mesh) on 16 vCPUs (AMD EPYC), summing to 5.4 min.", "r²SCAN relaxation in a fixed cell, 12 runs (3×3×3 k-mesh): from 7 s (54 atoms, 4 steps) to 31 s (53 atoms, 6 steps) on 16 vCPUs (AMD EPYC), summing to 3.0 min.", "Together these used 2.3 vCPU-hours.", "Its runs, timed or not, include those on the perfect crystal, but not any shared ones behind its elements' energies and its competing phases."]}}